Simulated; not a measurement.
{"formula": "Sr2La6Cu3IrO16", "space_group": "C2/m", "property": "band gap", "method": {"name": "HSE06, without phonons or spin–orbit coupling", "program": "The DFT code (and the DFT code for the ground state's spin–orbit coupling)", "known_error": "In our tests on 44 magnetic insulators of 3d metals, HSE06 missed the measured gap, mostly an edge of absorption, by 0.7 eV on average, and was usually too wide."}, "notes": ["Spin–orbit coupling, which is left out, may change this gap.", "An atomic sphere holds only a third to three quarters of a 4d or 5d ion's spin.", "Coordinates of k are in the reciprocal axes of the conventional cell.", "The remaining notes are on the crystal's structure and ground state.", "r²SCAN binds monovalent Cu in oxides too weakly against divalent Cu and the metal, by about 0.1 eV for each Cu atom in our test against measurement. So it makes Cu₂O unstable against CuO and Cu, though the real one is stable.", "The magnetic orders were compared without spin–orbit coupling, which is strong on Ir, and can change which is lowest.", "r²SCAN can choose the wrong magnetic order, or give one to a crystal that really has none."], "caution": "Some of these results are doubtful; see the notes after them.", "values": {"band_gap_eV": 1.61, "gap_type": "direct", "valence_top_at": "zone-boundary point k = (1, 0, 0)", "conduction_bottom_at": "zone-boundary point k = (1, 0, 0)", "least_direct_gap_eV": 1.61, "band_gap_with_spin_orbit_eV": null, "sizes_of_the_largest_moments_within_atomic_spheres_μB": {"Cu": 0.71, "Ir": 0.52, "O": 0.11}}, "structure": {"cell": {"a": 17.09, "b": 5.362, "c": 10.956, "beta": 129.96}, "sites": [["Sr", "4i", 0.3634, 0, 0.3781], ["La", "4i", 0.1394, 0, 0.3833], ["La", "4i", 0.142, 0, 0.909], ["La", "4i", 0.3562, 0, 0.8519], ["Cu", "2a", 0, 0, 0], ["Cu", "4i", 0.5011, 0, 0.7539], ["Ir", "2c", 0, 0, 0.5], ["O", "4i", 0.1584, 0, 0.6254], ["O", "4i", 0.1814, 0, 0.1741], ["O", "4i", 0.3085, 0, 0.0138], ["O", "4i", 0.316, 0, 0.5718], ["O", "8j", 0.0049, 0.2525, 0.1276], ["O", "8j", 0.0223, 0.2496, 0.6517]], "relaxed_in": "r²SCAN", "starting_structure": "a calculated one from the Materials Project"}, "ground_state": {"method": "r²SCAN", "program": "The DFT code, and the DFT code for spin–orbit coupling, in r²SCAN's locally collinear form", "energy_above_hull_meV_per_atom": 38, "band_gap_eV": 0.35, "band_gap_with_spin_orbit_eV": 0.44, "magnetic_order": "ferrimagnetic", "kind_of_order_is_decided_in_this_method": false}, "notes_on_the_results": {"notes": ["Both edges belong to the minority spin.", "The conduction bands are as low at the zone-boundary point k = (1, 0, −0.5), to within 0.01 eV.", "HSE06 can hold up moments and open a false gap in a compound of a 4d or 5d metal that is really a metal, as many ruthenates and molybdates are.", "HSE06 with spin–orbit coupling isn't set up here for magnets. The change that the coupling makes in r²SCAN would leave a gap of 1.68 eV, but what it does to this partly filled shell there needn't hold in HSE06.", "The remaining notes are on the crystal's structure and ground state.", "The magnetic order is undecided, since the lowest states are too close to rank with confidence.", "The two runs' gaps are 0.44 eV with the coupling and 0.37 eV without it. The gap with the coupling is given as it stands, so its difference from the ground state's own gap includes the change of PAW data. The spins' common axis was held where it started, and another may be lower in energy.", "With spin–orbit coupling, Ir's spin density can point many ways within each atom, and r²SCAN has no unique form for that. The run with it takes the locally collinear form, which follows the spin's direction at each point. The gap and Ir's spin can depend strongly on that choice, and on the code. The projected form, which is the DFT code's default and takes only the spin along one axis, tends to give narrower gaps, and the multicollinear form wider ones. None is known to be the most accurate."]}, "run_times": {"this_property": ["HSE06 single point with band energies (28 atoms, 24 k-points, bands at 4 k-points, spin-polarised): 1.9 min on 16 vCPUs (AMD EPYC)."]}}